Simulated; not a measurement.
{"formula": "Ce3ZnAlS7", "space_group": "P6_3", "property": "effective masses", "method": {"name": "r²SCAN without spin–orbit coupling or phonons, as the bare bands' conductivity masses, averaged over each edge's carriers at 300 K", "program": "The DFT code and BoltzTraP2 26.3.1"}, "notes": ["A carrier's mass is the harmonic mean over directions.", "The distance to the next band is the least at one k-point, among the states within 0.1 eV of the edge.", "A density-of-states mass is that of one band with both spins which would hold as many carriers.", "The moments are held in their order, which a real crystal may have lost at 300 K. Another order, even of nearly the same energy, can halve or double a heavy mass.", "Values are capped at 50 mₑ. A heavier mass is only rough, and the interpolation's noise can make it far too light.", "Coordinates of k are in the reciprocal axes of the conventional cell.", "The remaining notes are on the crystal's structure and ground state.", "r²SCAN leaves the 4f electron of trivalent Ce at the Fermi level, which can make an insulator a metal. A partly filled 4f shell has several states in r²SCAN, and a calculation can end in one that is up to 0.1 eV per atom above the lowest.", "r²SCAN can choose the wrong magnetic order, or give one to a crystal that really has none."], "caution": "Some of these results are doubtful; see the notes after them.", "structure": {"cell": {"a": 10.173, "c": 6.102}, "sites": [["Ce", "6c", 0.1392, 0.3757, 0], ["Zn", "2a", 0, 0, 0.0753], ["Al", "2b", "1/3", "2/3", 0.4187], ["S", "2b", "1/3", "2/3", 0.7839], ["S", "6c", 0.0957, 0.2506, 0.5396], ["S", "6c", 0.1018, 0.5816, 0.2702]], "relaxed_in": "r²SCAN", "starting_structure": "a calculated one from the Materials Project"}, "values": {"electron_mass_mₑ": 32, "electron_masses_by_direction_mₑ": {"in the ab plane": "over 50", "along c": 12}, "electron_density_of_states_mass_mₑ": 11, "effective_density_of_conduction_states_at_300_K_per_cm3": 8.6e+20, "conduction_bottom_at": "K", "distance_to_the_next_conduction_band_of_its_spin_eV": 0.0, "distance_to_the_conduction_bottom_of_the_other_spin_eV": 0.55, "hole_mass_mₑ": "over 50", "hole_masses_by_direction_mₑ": {"in the ab plane": "over 50", "along c": "over 50"}, "hole_density_of_states_mass_mₑ": 33, "effective_density_of_valence_states_at_300_K_per_cm3": 4.8e+21, "valence_top_at": "K", "distance_to_the_next_valence_band_of_its_spin_eV": 0.0, "distance_to_the_valence_top_of_the_other_spin_eV": 1.27}, "ground_state": {"method": "r²SCAN", "program": "dft", "energy_above_hull_meV_per_atom": 17, "magnetic_order": "ferromagnetic", "kind_of_order_is_decided_in_this_method": false}, "notes_on_the_results": {"notes": ["Electrons, whose edge lies at K: 170 mₑ in the ab plane and 12.2 along c, with a harmonic mean of 32.0. Their density-of-states mass, that of one band with both spins which would hold as many carriers as all their valleys do, is 10.6 mₑ. At the edge's own wavevector, the next band of its spin lies 0.08 eV higher. Among the states within 0.1 eV of the edge, that vertical distance falls to zero. The other spin's edge lies about 0.55 eV higher.", "Holes, whose edge lies at K: 380 mₑ in the ab plane and 180 along c, with a harmonic mean of 270. Their density-of-states mass, that of one band with both spins which would hold as many carriers as all their valleys do, is 33.3 mₑ. At the edge's own wavevector, the next band of its spin lies 0.02 eV lower. Among the states within 0.1 eV of the edge, that vertical distance falls to zero. The other spin's edge lies about 1.27 eV lower.", "HSE06 puts the valence top near k = (0, 0, 0.12), so the holes' masses may differ from these.", "The gap of these bands, 0.88 eV, is well under HSE06's, 3.13, so their edges may be other states than the real ones, or have other shapes.", "The conduction band may be cerium's 4f, which r²SCAN misplaces.", "The interpolation failed our checks on a uniform k-mesh of 112 points, so these masses are from one of 360, with any finer points near the band edges.", "A check of the slopes at some points suggests that the interpolation makes the holes about 12% too heavy.", "The remaining notes are on the crystal's structure and ground state.", "The crystal's relaxation moved far from the starting structure.", "The magnetic order is undecided, since the lowest states are too close to rank with confidence.", "Beside the open 4f shell of trivalent Ce, the gap in r²SCAN usually opens at the 4f levels, and one of this size was typically a third of HSE06's in our tests."], "on_the_method": {"known_error": "We have no test on magnets or on bands as narrow as its electrons' and holes', whose masses depend strongly on the functional, and whose real carriers often hop as small polarons."}}, "run_times": {"this_property": ["r²SCAN single point with band energies, 8 runs (24 atoms, 96 k-points, spin-polarised): from 11 min (bands at 28 k-points) to 26 min (bands at 320 k-points) on 16 vCPUs (AMD EPYC), summing to 2.3 h.", "BoltzTraP2, band interpolation and Boltzmann transport, 2 runs (24 atoms, 24 bands): 6 s (16 irreducible k-points) and 7 s (101 irreducible k-points) on 4 vCPUs (Intel Xeon).", "Together these used 37 vCPU-hours."]}}